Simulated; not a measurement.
{"formula": "RbMg4As2P", "space_group": "P4/mmm", "property": "effective masses", "method": {"name": "r²SCAN+rVV10 without spin–orbit coupling or phonons, as the bare bands' conductivity masses, averaged over each edge's carriers at 300 K", "program": "The DFT code and BoltzTraP2 26.3.1", "known_error": "In our tests against HSE06 with spin–orbit coupling, r²SCAN's mean masses were 8% off for the electrons of 12 semiconductors and 13% off for the holes of nine, which were mostly too light."}, "notes": ["A carrier's mass is the harmonic mean over directions.", "The distance to the next band is the least at one k-point, among the states within 0.1 eV of the edge.", "Coordinates of k are in the reciprocal axes of the conventional cell.", "The remaining notes are on the crystal's structure and ground state.", "The gap in r²SCAN+rVV10 is typically 20 to 30% too narrow, by our tests."], "structure": {"cell": {"a": 4.398, "c": 10.332}, "sites": [["Rb", "1a", 0, 0, 0], ["Mg", "4i", 0, 0.5, 0.3428], ["As", "2h", 0.5, 0.5, 0.2106], ["P", "1b", 0, 0, 0.5]], "relaxed_in": "r²SCAN+rVV10", "starting_structure": "a calculated one, made by putting other elements into a structure from the Materials Project or the Crystallography Open Database and relaxing it with the learned potential PET-OMat"}, "values": {"electron_mass_mₑ": 0.39, "electron_masses_by_direction_mₑ": {"in the ab plane": 0.34, "along c": 0.56}, "electron_density_of_states_mass_mₑ": 0.47, "effective_density_of_conduction_states_at_300_K_per_cm3": 8.1e+18, "conduction_bottom_at": "M", "distance_to_the_next_conduction_band_eV": 0.53, "hole_mass_mₑ": 0.86, "hole_masses_by_direction_mₑ": {"in the ab plane": 1.2, "along c": 0.54}, "hole_density_of_states_mass_mₑ": 2.1, "effective_density_of_valence_states_at_300_K_per_cm3": 7.9e+19, "valence_top_at": "near k = (0.09, 0.09, 0)", "distance_to_the_next_valence_band_eV": 0.1}, "ground_state": {"method": "r²SCAN+rVV10", "program": "dft", "energy_above_hull_meV_per_atom": 26, "magnetic_order": "none"}, "run_times": {"this_property": ["r²SCAN+rVV10 single point with band energies, 3 runs (8 atoms, 64 k-points): from 5 s (bands at 1 k-point) to 13 s (bands at 40 k-points) on 4 vCPUs (Intel Xeon), summing to 27 s.", "r²SCAN+rVV10 single point with band energies, 4 runs (8 atoms, 64 k-points): from 5 s (bands at 244 k-points) to 14 s (bands at 320 k-points) on 16 vCPUs, summing to 41 s.", "BoltzTraP2, band interpolation and Boltzmann transport (8 atoms, 4 bands, 498 irreducible k-points): 13 s on 4 vCPUs (Intel Xeon).", "Together these used 14 vCPU-minutes."]}}